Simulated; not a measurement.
{"formula": "CrP2F", "space_group": "Cmcm", "property": "band gap", "method": {"name": "HSE06, without phonons or spin–orbit coupling", "program": "dft", "known_error": "In our tests HSE06 left no gap in two magnets that are measured to have one of about 1 eV or more."}, "notes": ["The calculation keeps the crystal's symmetry, so it could miss a gap that needs orbitals or charges to order, or atoms to pair.", "The remaining notes are on the crystal's structure and ground state.", "r²SCAN can give a metal moments that are too large, or that the real one lacks, and can choose the wrong order."], "caution": "The crystal's structure or ground state is in some doubt; see the notes after the results.", "structure": {"cell": {"a": 4.062, "b": 5.323, "c": 11.687}, "sites": [["Cr", "4c", 0, 0.1909, 0.25], ["P", "8f", 0, 0.1941, 0.0351], ["F", "4c", 0, 0.7111, 0.25]], "relaxed_in": "r²SCAN", "starting_structure": "a calculated one from the Alexandria database"}, "values": {"band_gap_eV": 0.0}, "ground_state": {"method": "r²SCAN", "program": "dft", "energy_above_hull_meV_per_atom": 366, "band_gap_eV": 0.0, "magnetic_order": "antiferromagnetic"}, "notes_on_the_results": {"notes": ["The remaining notes are on the crystal's structure and ground state.", "The crystal's relaxation began in space group I-42d with 8 atoms in the primitive cell, and didn't keep that symmetry.", "Against the structure on which the magnetic orders were first compared, the lowest one's relaxation strains the crystal by up to 21.0% and shifts atoms by up to 0.87 Å."]}, "run_times": {"this_property": ["HSE06 single point with band energies, 2 runs (16 atoms, 75 k-points, bands at 15 k-points, spin-polarised): 83 to 91 s each on 16 vCPUs (AMD EPYC).", "PBEsol+U single point, 2 runs (16 atoms, 12 k-points, spin-polarised): 8 to 9 s each on 4 vCPUs (AMD EPYC).", "PBEsol+U search for the lowest filling of the orbitals (16 atoms, 12 k-points, spin-polarised, light settings): 51 s on 4 vCPUs (AMD EPYC).", "Together these used 51 vCPU-minutes."]}}